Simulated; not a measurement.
{"formula": "WTe2", "space_group": "Pmn2_1", "property": "the optical frequencies, with the atoms that move in each", "method": {"name": "lattice dynamics at Γ, starting from the crystal as relaxed in BEEF-vdW", "program": "VASP 6.6.1", "run_in": "BEEF-vdW", "as_run": ["VASP calculated the vibrations at Γ from displacements in BEEF-vdW, for the relaxed crystal."], "in_general": "The harmonic frequencies at the zone centre of the primitive cell are calculated in the ground state's own method and magnetic order, for a metal or an insulator. They leave out the longitudinal shift, anharmonicity and the rest of the zone, so they can't show that a crystal is stable. Against 15 or more crystals' measurements, r²SCAN's and HSE06's highest frequency was typically 2 or 3% off, more if soft. Our DFT code gives the force constants, or VASP the forces on displaced atoms, from which our own scripts take them. The scripts impose the crystal's symmetry and the acoustic sum rule, and find the modes."}, "notes": ["VASP calculated the vibrations at Γ from displacements in BEEF-vdW, for the relaxed crystal."], "caution": "Some of these results are doubtful; see the notes after them.", "structure": {"cell": {"a": 3.515, "b": 6.342, "c": 15.024}, "sites": [["W", "2a", 0, 0.059, 0], ["W", "2a", 0, 0.5863, 0.4858], ["Te", "2a", 0, 0.1907, 0.3947], ["Te", "2a", 0, 0.3158, 0.8529], ["Te", "2a", 0, 0.6633, 0.0911], ["Te", "2a", 0, 0.8428, 0.633]], "relaxed_in": "BEEF-vdW", "starting_structure": "a calculated one from the Materials Project"}, "values": {"lowest_optical_vibration_at_Γ_in_cm⁻¹": 5, "highest_vibration_at_Γ_without_the_longitudinal_shift_in_cm⁻¹": 230}, "notes_on_the_results": {"notes": ["Optical vibrations at Γ in cm⁻¹, each with the element that has the largest share of its kinetic energy: 5 (58% Te), 15 (58% Te), 18 (57% Te), 79 (83% Te), 83 (84% Te), 84 (62% Te), 85 (62% Te), 105 (100% Te), 105 (99% Te), 109 (92% Te), 110 (92% Te), 112 (84% Te), 114 (83% Te), 122 (94% Te), 126 (94% Te), 127 (91% Te), 127 (82% Te), 128 (90% Te), 129 (81% Te), 148 (50% W), 148 (50% Te), 152 (86% Te), 153 (85% Te), 155 (62% W), 155 (62% W), 164 (60% Te), 165 (60% Te), 203 (78% W), 204 (68% W), 206 (75% W), 206 (66% W), 229 (51% W), 230 (51% W).", "The lowest frequency is too near zero to tell whether the crystal would distort, since for such a vibration a real one under 20 cm⁻¹ can't be told from an imaginary one.", "Each element's frequency in cm⁻¹, if one of its atoms moved in every primitive cell, all in step, with the other atoms held, as a root mean square over sites and directions: W 152 and Te 126. That leaves out the forces between an atom and its own copies, the nearest 3.5 Å away, so an atom that moved alone could be far faster. The root mean square of all the frequencies at Γ, with the three acoustic ones as zero, is 136 cm⁻¹."], "on_the_method": {"caveats": ["The lowest frequency is too near zero to tell whether the crystal would distort, since for such a vibration a real one under 20 cm⁻¹ can't be told from an imaginary one."]}}, "run_times": {"this_calculation": ["VASP, BEEF-vdW forces in one displaced cell for Γ phonons, 24 runs (12 atoms, 294 k-points): 5.7 to 14 min each on 16 vCPUs, summing to 3.8 h."]}}